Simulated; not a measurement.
{"formula": "Ni8B2As", "space_group": "C2/m", "property": "orbital make-up of the electronic states", "method": {"name": "r²SCAN, with Löwdin's projections of the states", "program": "our DFT code", "known_error": "In our tests on 61 crystals, our DFT code and VASP agreed within 0.05 eV on a centre and 1 point on a share nine times in ten, but another choice of orbitals often changes a share by 10 to 60% of itself, and typically moves a centre by 0.1 eV, or by 0.3 for an early metal's d and 0.7 for a metal's p."}, "notes": ["Our DFT code projects the states on free atoms' orbitals, made orthogonal by Löwdin's method, and our own script averages over energy, so counts and shares are approximate.", "A shell's centre is the mean energy of the middle 80% of its filled states, over all its element's atoms, and its marks are the means around their 10% and 90% points. Its count includes its share of the bonds, so a formally empty shell has one too.", "Energies are from the Fermi level, and states are counted down to −12 eV, or −17 for B 2p, As 4s and As 4p. A shell may have gaps between its marks, so its centre is a mean and needn't be a level. Weight in a distant band can pull a mark far out, and the centre too.", "Densities of states are of both spins, and are converged to about 5%, except beside narrow peaks and in dips. Those at the Fermi level are averaged over about 0.1 eV, so beside a steep edge they take in its tail.", "The rest of the states lies in shells that aren't named, such as most elements' outer s, or in no orbital, as between the atoms. Most metals' empty p shells aren't projected on, so their neighbours' counts and shares take in part of that weight."], "values": {"filled_shells": {"Ni 3d": {"electrons_per_atom": 8.8, "centre_eV": -2.11, "lower_mark_eV": -4.3, "upper_mark_eV": -0.6}, "B 2p": {"electrons_per_atom": 2.8, "centre_eV": -4.79, "lower_mark_eV": -6.9, "upper_mark_eV": -2.1}, "As 4s": {"electrons_per_atom": 1.6, "centre_eV": -12.74, "lower_mark_eV": -13.8, "upper_mark_eV": -6.8}, "As 4p": {"electrons_per_atom": 3.8, "centre_eV": -5.41, "lower_mark_eV": -7.2, "upper_mark_eV": -2.1}}, "states_at_the_fermi_level_per_eV_per_atom": 0.61, "mean_states_per_eV_per_atom_in_ranges_from_the_fermi_level": {"−1.5 to 0 eV": 1.63, "−0.3 to 0 eV": 0.82, "0 to 0.3 eV": 0.56, "0 to 1.5 eV": 0.39}, "shares_at_the_fermi_level_percent": {"Ni 3d": 80, "B 2p": 7, "As 4p": 4, "As 4s": 1, "the rest": 8}, "states_at_the_fermi_level_per_eV_per_atom_of_its_element": {"Ni 3d": 0.67, "B 2p": 0.22, "As 4s": 0.061, "As 4p": 0.29}}, "structure": {"cell": {"a": 12.976, "b": 3.386, "c": 5.302, "beta": 109.43}, "sites": [["Ni", "4i", 0.0967, 0, 0.4783], ["Ni", "4i", 0.1793, 0, 0.9603], ["Ni", "4i", 0.2954, 0, 0.6767], ["Ni", "4i", 0.4594, 0, 0.2492], ["B", "4i", 0.3101, 0, 0.3052], ["As", "2a", 0, 0, 0]], "relaxed_in": "r²SCAN", "starting_structure": "a calculated one from the Alexandria database"}, "ground_state": {"method": "r²SCAN", "program": "our DFT code", "energy_above_hull_meV_per_atom": 73, "magnetic_order": "none"}, "notes_on_the_results": {"notes": ["Within 1.5 eV of the Fermi level the density of states, per eV and atom and averaged over about 0.1 eV, is highest (2.25) at −1.40 eV. Within 1.5 eV of the Fermi level it is lowest (0.29) at +0.80 eV."]}, "run_times": {"this_property": ["Our DFT code, r²SCAN single point with density of states (11 atoms, 847 k-points, 5,200-point k-mesh for the density of states): 2.2 min on 16 vCPUs (Intel Xeon)."]}}